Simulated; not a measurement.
{"formula": "Cu6Fe2SnS8", "space_group": "P-4m2", "property": "effective masses", "method": {"name": "r²SCAN without spin–orbit coupling or phonons, as the bare bands' conductivity masses, averaged over each edge's carriers at 300 K", "program": "The DFT code and BoltzTraP2 26.3.1", "known_error": "We have no test on magnets or on bands as narrow as its electrons', whose masses depend strongly on the functional, and whose real carriers often hop as small polarons."}, "notes": ["A carrier's mass is the harmonic mean over directions.", "The distance to the next band is the least at one k-point, among the states within 0.1 eV of the edge.", "A density-of-states mass is that of one band with both spins which would hold as many carriers.", "The moments are held in their order, which a real crystal may have lost at 300 K. Another order, even of nearly the same energy, can halve or double a heavy mass.", "The remaining notes are on the crystal's structure and ground state.", "r²SCAN can choose the wrong magnetic order, or give one to a crystal that really has none."], "caution": "Some of these results are doubtful; see the notes after them.", "values": {"electron_mass_mₑ": 3.7, "electron_masses_by_direction_mₑ": {"in the ab plane": 2.8, "along c": 10}, "electron_density_of_states_mass_mₑ": 2.0, "effective_density_of_conduction_states_at_300_K_per_cm3": 7.3e+19, "conduction_bottom_at": "Γ", "distance_to_the_next_conduction_band_of_its_spin_eV": 0.2, "distance_to_the_conduction_bottom_of_the_other_spin_eV": 0.27, "hole_mass_mₑ": 0.9, "hole_masses_by_direction_mₑ": {"in the ab plane": 0.75, "along c": 1.5}, "hole_density_of_states_mass_mₑ": 1.2, "effective_density_of_valence_states_at_300_K_per_cm3": 3.1e+19, "valence_top_at": "X", "distance_to_the_next_valence_band_of_its_spin_eV": 0.32, "distance_to_the_valence_top_of_the_other_spin_eV": 0.14}, "structure": {"cell": {"a": 7.556, "c": 5.341}, "sites": [["Cu", "2g", 0, 0.5, 0.5033], ["Cu", "4h", 0.2515, 0.2515, 0], ["Fe", "1a", 0, 0, 0], ["Fe", "1d", 0, 0, 0.5], ["Sn", "1c", 0.5, 0.5, 0.5], ["S", "4j", 0.2427, 0, 0.251], ["S", "4k", 0.2359, 0.5, 0.2419]], "relaxed_in": "r²SCAN", "starting_structure": "a measured one from the Crystallography Open Database"}, "ground_state": {"method": "r²SCAN", "program": "dft", "energy_above_hull_meV_per_atom": 9, "magnetic_order": "ferrimagnetic"}, "notes_on_the_results": {"notes": ["The gap of these bands, 0.27 eV, is well under HSE06's, 1.04, but HSE06 can overstate the gaps of such compounds, so either may be the nearer.", "The real crystal may be a metal, without these band edges.", "The remaining notes are on the crystal's structure and ground state.", "Calculated moments can open a gap as narrow as this crystal's in one that is really a metal, as r²SCAN's do in TaSe₂, though a real gap may also be wider."]}, "run_times": {"this_property": ["r²SCAN single point with band energies, 6 runs (17 atoms, 128 k-points, spin-polarised): from 40 s (bands at 27 k-points) to 4.5 min (bands at 320 k-points) on 16 vCPUs, summing to 14 min.", "BoltzTraP2, band interpolation and Boltzmann transport (17 atoms, 15 bands, 469 irreducible k-points): 23 s on 4 vCPUs (AMD EPYC).", "Together these used 3.8 vCPU-hours."]}}